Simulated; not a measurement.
{"formula": "Ba2ZnN2", "space_group": "I4/mmm", "property": "point defect", "of": {"defect": "Li on Zn's site"}, "method": {"name": "HSE06 supercell at one k-point, with the atoms held where r²SCAN left them after a search in PBEsol, and corrected for its size", "program": "VASP 6.6.1, with our DFT code for the band gap and the permittivities, and pydefect 0.10.1 for the correction"}, "notes": ["Charges from +1 to −1 were calculated, in a supercell of 60 atoms whose images lie 11.8 Å apart. There, at one mean-value k-point, away from Γ, VASP relaxed six defect structures with PBEsol, and then, with r²SCAN, the best at each charge that the defect held. A relaxation stops, often at its first step in the second functional, once it is predicted to gain under 4 meV more in the first or 8 meV in the second, and that gain is counted. One that runs out of steps may have up to 50 meV left. The size correction (after Kumagai and Oba) uses a static permittivity of 23 to 32 by axis.", "Only the nearest neighbours are listed, so longer bonds may be left out."], "structure": {"cell": {"a": 4.175, "c": 12.904}, "sites": [["Ba", "4e", 0, 0, 0.3444], ["Zn", "2a", 0, 0, 0], ["N", "4e", 0, 0, 0.1409]], "relaxed_in": "r²SCAN", "starting_structure": "a measured one from the Crystallography Open Database"}, "values": {"host_band_gap_eV": 1.28, "stable_charges": [0, -1], "transition_levels": [{"charges": "0/-1", "above_valence_band_eV": 0.37, "below_conduction_band_eV": 0.91}]}, "ground_state": {"method": "r²SCAN", "program": "our DFT code", "energy_above_hull_meV_per_atom": 0, "magnetic_order": "none"}, "notes_on_the_results": {"notes": ["VASP then ran HSE06 on two of the defect's structures and on the perfect cell, with the atoms held. Those are the states that were stable in r²SCAN or might become so, and the hybrid hasn't tested any other charge. The valence-band top is the perfect cell's highest level, moved by r²SCAN's step from its k-point to the true top, and the gap of 1.3 eV is HSE06's by our DFT code.", "As the Fermi level rises through the gap, the defect's charge goes from 0 to −1. (0/−1) lies 0.37 eV above the valence-band top and 0.91 eV below the conduction-band bottom. No positive state was found to be stable in the gap.", "Counting from the valence-band top, the study from r²SCAN's energies, in the same gap, has (0/−1) at 0.05 eV.", "At a charge of −1, it has 2 N at 1.92 Å, where Zn had 2 N at 1.82 Å. At a charge of 0, with one unpaired electron and 53% of the atoms' spin on one N, it has 2 N at 1.89 Å, where Zn had 2 N at 1.82 Å.", "The remaining notes are on the crystal's structure and ground state.", "At its size, the gap in r²SCAN is typically 20 to 40% too narrow, by our tests, and can be under half the real one."], "on_the_method": {"known_error": "Only two deep acceptors' levels were checked, which were 0.06 and 0.13 eV deeper than measured."}}, "run_times": {"this_property": ["Our DFT code, r²SCAN single point (5 atoms, 100 k-points): 3 s on 4 vCPUs (Intel Xeon 6975P-C).", "Our DFT code, HSE06 single point with band energies (5 atoms, 147 k-points, bands at 1 k-point): 31 s on 16 vCPUs (AMD EPYC).", "Our DFT code, r²SCAN single point with band energies (5 atoms, 147 k-points, bands at 4 k-points): 6 s on 4 vCPUs (AMD EPYC).", "Our DFT code, r²SCAN DFPT Γ-point phonons, permittivity and Born charges with their ground state (5 atoms, 400 k-points, further k-points of its own for the field's response): 21 s on 16 vCPUs (AMD EPYC).", "pydefect, finite-size charge corrections, 7 runs: 2 to 3 s each on 4 vCPUs (AMD EPYC), summing to 19 s.", "Its runs, timed or not, include those on the perfect crystal, and the semilocal search for the defect's structures."]}}